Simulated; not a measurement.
{"formula": "C8H8Cl3N3O4S2", "space_group": "P-1", "property": "refractive index and optical absorption", "method": {"name": "r²SCAN+rVV10 by independent particles, moved to HSE06's gap, without excitons, local fields, phonons or spin–orbit coupling", "program": "dft", "known_error": "In our tests on three crystals of molecules or rare-gas atoms the refractive index was 6 to 9% too high, partly because their relaxed cells are denser than the measured ones."}, "notes": ["Local fields, which are strong in a molecule or a molecular ion, would lower the index most along its bonds, and can halve the birefringence, though they hardly changed a carbonate's.", "The onsets rest on HSE06's gap, which is too narrow in such crystals, and leave out excitons, which lower a real edge and so take back much of that error, or reverse it. In our two tests, that gap lay 0.3 and 0.4 eV above the measured edge of absorption.", "Coordinates of k are in the reciprocal axes of the conventional cell.", "The remaining notes are on the crystal's structure and ground state.", "In a crystal of molecules, the gap in r²SCAN+rVV10 was typically 35 to 45% narrower than by G₀W₀ in our tests."], "structure": {"cell": {"a": 8.277, "b": 8.798, "c": 9.506, "alpha": 91.94, "beta": 105.48, "gamma": 96.95}, "sites": [["C", "2i", 0.0072, 0.1778, 0.1221], ["C", "2i", 0.1487, 0.7559, 0.8593], ["C", "2i", 0.1766, 0.9837, 0.2446], ["C", "2i", 0.183, 0.8436, 0.3118], ["C", "2i", 0.3279, 0.056, 0.2201], ["C", "2i", 0.3319, 0.7806, 0.3505], ["C", "2i", 0.4787, 0.9961, 0.2676], ["C", "2i", 0.4837, 0.8572, 0.3323], ["H", "2i", 0.016, 0.8514, 0.9951], ["H", "2i", 0.0696, 0.0098, 0.7617], ["H", "2i", 0.0687, 0.7834, 0.3292], ["H", "2i", 0.1864, 0.327, 0.2739], ["H", "2i", 0.2571, 0.8458, 0.8881], ["H", "2i", 0.3237, 0.3294, 0.8294], ["H", "2i", 0.3995, 0.4564, 0.7212], ["H", "2i", 0.4049, 0.9409, 0.7429], ["O", "2i", 0.1967, 0.0948, 0.6375], ["O", "2i", 0.2794, 0.1879, 0.9759], ["O", "2i", 0.3015, 0.272, 0.4736], ["O", "2i", 0.4701, 0.3338, 0.1973], ["N", "2i", 0.0286, 0.0429, 0.2049], ["N", "2i", 0.1574, 0.2919, 0.1652], ["N", "2i", 0.3221, 0.359, 0.7263], ["S", "2i", 0.3219, 0.2265, 0.1318], ["S", "2i", 0.3206, 0.2153, 0.6163], ["Cl", "2i", 0.1194, 0.689, 0.6748], ["Cl", "2i", 0.1967, 0.6091, 0.9808], ["Cl", "2i", 0.3253, 0.6008, 0.4165]], "relaxed_in": "r²SCAN+rVV10", "starting_structure": "a measured one from the Crystallography Open Database"}, "values": {"refractive_index_at_long_wavelengths": 1.77, "electronic_permittivity": 3.14, "refractive_index_at_589_nm": 1.81, "refractive_index_at_589_nm_by_polarisation": {"at 36° from c": 1.64, "at 32° from a": 1.82, "at 38° from b": 1.96}, "birefringence_at_long_wavelengths": 0.274, "birefringence_at_589_nm": 0.323, "abbe_number": 24, "onset_of_direct_absorption_at_1_per_μm_eV": 4.36, "onset_above_band_gap_eV": 0.04, "onset_of_direct_absorption_at_10_per_μm_eV": 4.37, "direct_absorption_at_589_nm_per_μm": 0, "efficiency_of_an_ideal_solar_cell_0.5_μm_thick_by_direct_absorption_percent": 0.0}, "ground_state": {"method": "r²SCAN+rVV10", "program": "dft", "energy_above_hull_meV_per_atom": 288, "magnetic_order": "none"}, "notes_on_the_results": {"notes": ["Every transition is moved up by 0.80 eV, which makes the least direct gap 4.36 eV, as in HSE06. The band gap in HSE06 is 4.31 eV, and without phonons nothing is absorbed between the two.", "The transition across r²SCAN+rVV10's least direct gap, at a point near k = (0.17, 0.21, 0.28), is weak: its Kane energy 2|p|²/m is 0.04 eV, as a mean over polarisations. The first transition at that point whose mean Kane energy is 1 eV or more lies 0.44 eV higher. But absorption is strong just above that gap, so the transition across the least direct gap doesn't describe the edge.", "Some polarisation reaches 1 per μm at 4.36 eV, and at 5.39 eV all of them do, a spread of 1.04 eV. The first polarisation lies at 14° from a and the last at 24° from c, 89° apart. In between, the strongest absorption falls back to 0.00 per μm, at 5.09 eV.", "Up to 11 eV, the mean ε₂, smoothed by 0.1 eV, has peaks of 5.1 at 4.8 eV, 2.9 at 5.4 eV and 1.2 at 7.3 eV."]}, "run_times": {"this_property": ["HSE06 single point with band energies (56 atoms, 12 k-points, bands at 8 k-points): 55 s on 32 vCPUs (Intel Xeon).", "r²SCAN+rVV10 single point with independent-particle optics (56 atoms, 36 k-points, 262 bands, k·p interpolation between the k-points): 37 s on 16 vCPUs (AMD EPYC).", "r²SCAN+rVV10 single point with independent-particle optics (56 atoms, 36 k-points, 1 k-point for the optics, 90 empty bands): 31 s on 16 vCPUs (AMD EPYC).", "Together these used 47 vCPU-minutes."]}}